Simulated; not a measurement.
{"formula": "MoRhPt6", "space_group": "C2/m", "property": "electric field gradients and quadrupole couplings", "method": {"name": "r²SCAN", "program": "dft", "known_error": "These runs use's own PAW data, which differ from the ground state's."}, "notes": ["The gradients are for atoms at rest. Vzz is the tensor's principal value of largest size. A coupling is the size of eQVzz/h, for the isotope's tabulated quadrupole moment Q (Stone, IAEA, INDC(NDS)-0833, 2021). A site's number counts its element's sites in the structure's order.", "Spin–orbit coupling is left out, which can move the gradients at and beside Pt. In our tests it moved some heavy elements' by next to nothing, and Bi's in Bi₂Se₃ by over half."], "caution": "Some of these results are doubtful; see the notes after them.", "values": {"sites": {"Mo": {"Vzz_1e21_V_per_m2": 2.02, "asymmetry": 0.85, "isotope": "95Mo", "quadrupole_coupling_size_MHz": 1.08, "highest_NQR_line_MHz": 0.292}, "Rh": {"Vzz_1e21_V_per_m2": 3.36, "asymmetry": 0.79}, "Pt1": {"Vzz_1e21_V_per_m2": 2.4, "asymmetry": 0.79, "Vzz_axis": "along b"}, "Pt2": {"Vzz_1e21_V_per_m2": -2.27, "asymmetry": 0.98}, "Pt3": {"Vzz_1e21_V_per_m2": -4.48, "asymmetry": 0.15, "Vzz_axis": "at 86° to its shortest bond (to Mo)"}}}, "structure": {"cell": {"a": 8.823, "b": 3.889, "c": 7.831, "beta": 116.53}, "sites": [["Mo", "2a", 0, 0, 0], ["Rh", "2c", 0, 0, 0.5], ["Pt", "4i", 0.2508, 0, 0.8766], ["Pt", "4i", 0.2524, 0, 0.3741], ["Pt", "4i", 0.4974, 0, 0.7557]], "relaxed_in": "r²SCAN", "starting_structure": "a calculated one from the Alexandria database"}, "ground_state": {"method": "r²SCAN", "program": "dft", "energy_above_hull_meV_per_atom": 22, "magnetic_order": "none"}, "notes_on_the_results": {"notes": ["By Löwdin's projections in the DFT code, Pt1's d orbitals hold 8.88 electrons, and dxy + dx²−y² − (dxz + dyz)/2 − dz² is +0.01, with z along the axis of Vzz; Pt2's d orbitals hold 8.90 electrons, and dxy + dx²−y² − (dxz + dyz)/2 − dz² is −0.05, with z along the axis of Vzz; Pt3's d orbitals hold 8.93 electrons, and dxy + dx²−y² − (dxz + dyz)/2 − dz² is −0.05, with z along the axis of Vzz. These counts move charge from anions to cations, so they compare only between sites with like neighbours, and to about 0.03 electron. A positive imbalance makes Vzz more positive, but uneven p orbitals, which aren't counted, often outweigh it.", "The gradient at Pt1, Pt2 and Pt3 is what is left of large parts that cancel.", "At Mo and Rh, a coarser mesh of k-points may change the gradient by up to a quarter, or by 0.04 × 10²¹ V/m² where it is small.", "We haven't compared a gradient at Pt1, Pt2 and Pt3 with measurement, so the known error doesn't cover it.", "Where the asymmetry is near 1, Vzz's sign and axis say little."]}, "run_times": {"this_property": ["r²SCAN single point with electric field gradients (8 atoms, 3,630 k-points): 24 s on 16 vCPUs (AMD EPYC).", "r²SCAN single point with electric field gradients on a coarser k-mesh as a check (8 atoms, 1,728 k-points): 1.7 min on 4 vCPUs (Intel Xeon).", "r²SCAN single point (8 atoms, 800 k-points): 21 s on 16 vCPUs (AMD EPYC).", "Together these used 19 vCPU-minutes."]}}